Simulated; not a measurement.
{"formula": "CuCdGaS3", "space_group": "Cm", "property": "point defect", "of": {"defect": "Cu on Cd's site"}, "method": {"name": "r²SCAN supercell at one k-point, searched from several starting structures in PBEsol, corrected for its size, and set against HSE06's band edges", "program": "VASP 6.6.1, with our DFT code for the band edges and the permittivity, and pydefect 0.10.1 for the correction", "known_error": "This sort of defect wasn't checked systematically, but donors' levels deeper than 0.1 eV were 0.4 eV from measured ones on average, and anion vacancies' 0.6 eV; formation energies were 0.5 eV off for Schottky and Frenkel pairs, nearly all in halides, and a like calculation of neutral oxygen vacancies was 0.8 eV off."}, "notes": ["Charges from +1 to −3 were calculated, in a supercell of 48 atoms whose images lie 9.5 Å apart. There, at one mean-value k-point, away from Γ, VASP relaxed 15 defect structures with PBEsol, and then, with r²SCAN, the best at each charge that the defect held. A relaxation stops, often at its first step in the second functional, once it is predicted to gain under 4 meV more in the first or 8 meV in the second, and that gain is counted. One that runs out of steps may have up to 50 meV left. The size correction (after Kumagai and Oba) uses a static permittivity of 9.8 to 11.1 by axis.", "Where Cu has a partly filled d or f shell, its levels are less sure, since r²SCAN misplaces such a shell.", "The remaining notes are on the crystal's structure and ground state.", "r²SCAN puts Cu's and Ag's filled d levels too high, so such a compound's gap is typically 0.6 to 1.1 eV too narrow, and can close."], "caution": "Some of these results are doubtful; see the notes after them.", "structure": {"cell": {"a": 12.859, "b": 3.847, "c": 5.548, "beta": 115.39}, "sites": [["Cu", "2a", 0, 0, 0], ["Cd", "2a", 0.3315, 0, 0.3166], ["Ga", "2a", 0.6579, 0, 0.6318], ["S", "2a", 0.1497, 0, 0.87], ["S", "2a", 0.5075, 0, 0.2279], ["S", "2a", 0.8307, 0, 0.6121]], "relaxed_in": "r²SCAN", "starting_structure": "a calculated one, made by putting other elements into a structure from the Materials Project or the Crystallography Open Database and relaxing it with the learned potential PET-OMat"}, "values": {"host_band_gap_eV": 1.42, "stable_charges": [0, -1], "transition_levels": [{"charges": "0/-1", "above_valence_band_eV": 0.63, "below_conduction_band_eV": 0.79}], "formation_energy_with_fermi_level_at_valence_band_top_eV": {"0": 0.02, "-1": 0.65}, "formation_energy_with_fermi_level_in_mid_gap_eV": -0.06, "growth_for_these_energies": {"favours_the_defect": "most", "chemical_potentials_from_elements_at_0_K_eV": {"Cu": -0.66, "Cd": -1.62}, "in_equilibrium_with": ["the phases into which the crystal would decompose, in its place", "solid CdS from the Materials Project", "solid CuGaS₂ from the Materials Project", "solid Cu₂GaS₃ from Alexandria"]}, "opposite_growth": {"chemical_potentials_from_elements_at_0_K_eV": {"Cu": -0.1, "Cd": -0.43}, "in_equilibrium_with": ["the phases into which the crystal would decompose, in its place", "solid CdS from the Materials Project", "solid CuGaS₂ from the Materials Project", "solid GaS from the Materials Project"], "adds_to_formation_energy_eV": 0.64}, "unpaired_electrons": {"0": 1, "-1": 0}}, "ground_state": {"method": "r²SCAN", "program": "our DFT code", "energy_above_hull_meV_per_atom": 28, "magnetic_order": "none"}, "notes_on_the_results": {"notes": ["Aligned by the mean electrostatic potential, HSE06's valence-band top lies 0.68 eV below r²SCAN's, and its conduction-band bottom 0.17 eV above r²SCAN's, whose gap is 0.57 eV with the supercell's settings. Unless it is said below, a deep level stays put while those edges move, so its depth changes by that edge's shift.", "At a charge of −1, it has 4 S at 2.31 to 2.34 Å, where Cd had 4 S at 2.51 to 2.58 Å. At a charge of 0, with one unpaired electron and 59% of the atoms' spin on five Cu, it has 4 S at 2.28 to 2.38 Å, where Cd had 4 S at 2.51 to 2.58 Å.", "These energies put the crystal 28 meV per atom above its competing phases of other formulas, which is within the functional's error, so it is taken as level with them, which narrows the chemical potentials' range or fixes them.", "The following capture's numbers are only for information, and aren't settled, since its level may in truth be shallow. At a charge of 0 the defect can capture an electron from the conduction-band bottom, which frees 0.79 eV. The atoms then move, by 0.8 amu^½ Å in mass-weighted distance, and give 0.09 eV to phonons, so the emission peaks at 0.70 eV. Of that relaxation, 0.07 eV is the correction for the cell's size, mostly for the ions' polarisation beyond it. The motion and its forces are only those within the cell. They relax too little within the cell for the phonons' energy to be told from noise, but by a classical estimate the band is 0.16 eV wide at half its height at 300 K. As it came, that energy is 34 meV, for a Huang–Rhys factor of 2.7, which is only for information. The two states' parabolas cross 1.4 eV up, which is the classical barrier to capture without light. Any error in HSE06's gap passes into these energies.", "With the Fermi level at the valence-band top, the formation energy is 1.27 eV at a charge of +1. By these runs that charge is never stable, and in a larger cell the defect may not keep it.", "With the Fermi level less than 0.77 eV below the conduction-band bottom its energy is below zero, so it would form until it had pushed the Fermi level back.", "The depth of the level (0/−1) is nearly all the valence-band top's move to HSE06's and the size correction, so it may in truth be shallow. Only the nearest neighbours are listed, so longer bonds may be left out."]}, "run_times": {"this_property": ["Our DFT code, r²SCAN single point (6 atoms, 64 k-points): 9 s on 4 vCPUs (AMD EPYC).", "Our DFT code, HSE06 single point with band energies (6 atoms, 135 k-points, bands at 1 k-point): 70 s on 16 vCPUs (AMD EPYC).", "Our DFT code, r²SCAN single point with band energies (6 atoms, 144 k-points, bands at 4 k-points): 10 s on 4 vCPUs (AMD EPYC).", "Our DFT code, r²SCAN DFPT Γ-point phonons, permittivity and Born charges with their ground state (6 atoms, 320 k-points, further k-points of its own for the field's response): 63 s on 16 vCPUs (AMD EPYC).", "pydefect, finite-size charge corrections, 18 runs: 2 to 3 s each on 4 vCPUs (AMD EPYC), summing to 39 s.", "Its runs, timed or not, include those on the perfect crystal, and any on an element, but not those behind its hull of competing phases."]}}